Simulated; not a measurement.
{"formula": "BiMnO(AsO4)", "space_group": "P-1", "property": "orbital make-up of the electronic states", "method": {"name": "r²SCAN+U (U = 1.7 eV on Mn), with Löwdin's projections of the states", "program": "our DFT code", "known_error": "In our tests on eleven compounds of Cr to Ni, VASP's U, which acts on other orbitals than our DFT code's, gave the d states 1 to 9 points more of the valence edge, in one made the lowest empty state another band's, and moved the d states' centre up by up to 0.4 eV and the anion's p down by up to 0.6 in the five where those were compared, while another choice of orbitals often changes a share by 10 to 60% of itself."}, "notes": ["Our DFT code projects the states on free atoms' orbitals, made orthogonal by Löwdin's method, and our own script averages over energy, so counts and shares are approximate.", "A shell's centre is the mean energy of the middle 80% of its filled states, over all its element's atoms, and its marks are the means around their 10% and 90% points. Its count includes its share of the bonds, so a formally empty shell has one too.", "What a shell has below the lowest energy that is counted, as in the 2s bands of N, O and F, is left out, so its count can be short.", "Energies are from the valence-band top, and states are counted down to −12 eV, or −17 for Bi 6s and As 4s. A shell may have gaps between its marks, so its centre is a mean and needn't be a level. Weight in a distant band can pull a mark far out, and the centre too.", "The U lowers the filled states of the shell that it acts on and raises the empty ones, so these figures depend on its size.", "The shares of the highest filled and the lowest empty state are means over any states that are degenerate with them. Those within 0.3 eV can differ, since a flatter band nearby can outweigh that state.", "The rest of the states lies in shells that aren't named, such as most elements' outer s, or in no orbital, as between the atoms. Most metals' empty p shells aren't projected on, so their neighbours' counts and shares take in part of that weight.", "These states are calculated without spin–orbit coupling, which would split Bi 6p.", "The remaining notes are on the crystal's structure and ground state.", "In our tests on oxides of divalent Mn or Ni, the gap in r²SCAN with a U was mostly too narrow, by up to 1.8 eV.", "With spin–orbit coupling a gap in r²SCAN+U is usually too narrow, so it needn't be nearer the real one than the gap without.", "r²SCAN+U can choose the wrong magnetic order, or give one to a crystal that really has none."], "caution": "The crystal's structure or ground state is in some doubt; see the notes after the results.", "values": {"filled_shells": {"Bi 6s": {"electrons_per_atom": 1.7, "centre_eV": -9.12, "lower_mark_eV": -11.3, "upper_mark_eV": -2.3}, "Bi 6p": {"electrons_per_atom": 1.4, "centre_eV": -4.5, "lower_mark_eV": -7.2, "upper_mark_eV": -1.9}, "Mn 3d": {"electrons_per_atom": 5.1, "centre_eV": -2.19, "lower_mark_eV": -4.7, "upper_mark_eV": -0.4}, "As 4s": {"electrons_per_atom": 0.5, "centre_eV": -9.68, "lower_mark_eV": -10.9, "upper_mark_eV": -8.0}, "As 4p": {"electrons_per_atom": 1.2, "centre_eV": -6.05, "lower_mark_eV": -6.8, "upper_mark_eV": -3.7}, "O 2p": {"electrons_per_atom": 5.0, "centre_eV": -3.77, "lower_mark_eV": -7.1, "upper_mark_eV": -1.8}}, "shares_within_0.3_eV_of_the_valence_band_top_percent": {"Mn 3d": 51, "O 2p": 43, "Bi 6p": 2, "As 4p": 1, "the rest": 3}, "shares_within_0.3_eV_of_the_conduction_band_bottom_percent": {"Bi 6p": 49, "O 2p": 17, "As 4s": 10, "Mn 3d": 2, "As 4p": 1, "the rest": 20}, "shares_of_the_highest_filled_state_percent": {"Mn 3d": 51, "O 2p": 44, "Bi 6p": 2, "the rest": 3}, "shares_of_the_lowest_empty_state_percent": {"Bi 6p": 44, "O 2p": 21, "As 4s": 10, "Mn 3d": 1, "As 4p": 1, "the rest": 22}}, "structure": {"cell": {"a": 5.383, "b": 6.922, "c": 6.917, "alpha": 109.42, "beta": 96.45, "gamma": 109.05}, "sites": [["Bi", "2i", 0.0881, 0.027, 0.2565], ["Mn", "2i", 0.3269, 0.7159, 0.8669], ["As", "2i", 0.3489, 0.6193, 0.3224], ["O", "2i", 0.0967, 0.3752, 0.2828], ["O", "2i", 0.2218, 0.7245, 0.1637], ["O", "2i", 0.2637, 0.0469, 0.003], ["O", "2i", 0.3679, 0.407, 0.7397], ["O", "2i", 0.429, 0.7917, 0.5819]], "relaxed_in": "r²SCAN+U (U = 1.7 eV on Mn)", "starting_structure": "a calculated one from the Materials Project"}, "ground_state": {"method": "r²SCAN+U", "program": "our DFT code", "energy_above_hull_meV_per_atom": 0, "magnetic_order": "antiferromagnetic"}, "notes_on_the_results": {"notes": ["The remaining notes are on the crystal's structure and ground state.", "The ground state's band edges weren't searched for again with spin–orbit coupling, so its gap with that may be too wide."]}, "run_times": {"this_property": ["Our DFT code, r²SCAN+U single point with density of states (32 atoms, 48 k-points, 504-point k-mesh for the density of states, spin-polarised): 5.5 min on 16 vCPUs (AMD EPYC)."]}}